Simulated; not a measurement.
{"formula": "LiNbF6", "space_group": "R-3", "property": "phonon spectrum", "method": {"name": "harmonic phonons by finite displacements in r²SCAN", "program": "Our DFT code for the forces and phonopy 4.13 for the interpolation, with our own scripts for the force constants and sums", "known_error": "In our tests of r²SCAN on insulators without moments, the highest optical frequency at Γ, without any longitudinal shift, was typically 1.3% from the measured one (91 crystals) and the entropy at 298 K 1.2% (62), with nine in ten within about 6 and 4%, but one soft polar mode was 30% too low."}, "notes": ["The force constants are from frozen waves at 8 distinct wavevectors, on a superlattice that is at least 15 Å across.", "The LO–TO splitting is from Born charges and ε∞ found by perturbation theory in our DFT code with r²SCAN.", "The optical frequencies at Γ are without the shift of the longitudinal modes.", "The sums over the modes are given whether or not the crystal survives to each temperature, and leave out anharmonicity and thermal expansion.", "An instability between the calculated wavevectors could be missed, as could a weak one to a uniform strain.", "The Debye temperature is that of a Debye spectrum with the same mean frequency, and can lie far from the usual one, which rests on the sound waves.", "The dispersion's lines are in the reciprocal axes of the conventional cell, and run from Γ up to the wave that doubles the primitive cell. A point with * is interpolated, which is least sure for the lowest branches, and can make a real mode imaginary. At ζ = 0 the longitudinal modes have their shift for that direction.", "Wavevectors q are in the reciprocal axes of the conventional cell.", "The remaining notes are on the crystal's structure and ground state.", "The gap of a halide in r²SCAN is typically 25 to 35% too narrow, by our tests."], "structure": {"cell": {"a": 5.203, "c": 13.611}, "sites": [["Li", "3a", 0, 0, 0], ["Nb", "3b", 0, 0, 0.5], ["F", "18f", 0.0091, 0.4027, 0.2475]], "relaxed_in": "r²SCAN", "starting_structure": "a calculated one from the Materials Project"}, "values": {"has_imaginary_modes": false, "highest_frequency_cm-1": 716, "optical_frequencies_at_gamma_cm-1": [79, 79, 122, 143, 143, 162, 216, 218, 218, 282, 282, 283, 319, 319, 325, 554, 554, 597, 597, 604, 686], "highest_longitudinal_frequency_at_gamma_cm-1": 716, "frequencies_at_zone_boundary_cm-1": {"q = (0, 1/2, 1)": [59, 60, 88, 97, 122, 125, 141, 145, 169, 200, 218, 219, 250, 262, 287, 328, 332, 344, 553, 610, 616, 617, 652, 679], "q = (1/2, 0, 1/2)": [65, 71, 81, 102, 108, 113, 128, 157, 172, 224, 244, 252, 261, 262, 276, 323, 327, 393, 568, 574, 578, 585, 685, 703], "q = (0, 0, 3/2)": [67, 67, 98, 98, 105, 122, 159, 159, 161, 228, 228, 260, 261, 262, 262, 322, 322, 409, 568, 568, 578, 578, 685, 715]}, "dispersion_cm-1": {"(ζ, 0, 0)": {"ζ = 0": [0, 0, 0, 79, 79, 122, 143, 143, 162, 216, 218, 253, 282, 282, 283, 319, 325, 391, 554, 554, 597, 604, 686, 713], "ζ = 3/8*": [58, 64, 74, 92, 102, 115, 139, 153, 169, 220, 230, 249, 263, 268, 280, 323, 326, 379, 560, 569, 593, 600, 684, 698], "ζ = 3/4": [60, 71, 87, 92, 104, 122, 143, 163, 166, 209, 230, 246, 261, 265, 276, 321, 334, 377, 561, 570, 582, 621, 683, 693], "ζ = 9/8*": [53, 61, 85, 92, 97, 124, 153, 157, 161, 220, 225, 244, 265, 270, 274, 322, 325, 393, 558, 568, 591, 596, 684, 706], "ζ = 3/2": [59, 60, 88, 97, 122, 125, 141, 145, 169, 200, 218, 219, 250, 262, 287, 328, 332, 344, 553, 610, 616, 617, 652, 679]}, "(ζ, ζ, 0)": {"ζ = 0": [0, 0, 0, 79, 79, 122, 143, 143, 162, 216, 218, 253, 282, 282, 283, 319, 325, 391, 554, 554, 597, 604, 686, 713], "ζ = 1/6*": [49, 56, 61, 86, 92, 118, 142, 154, 166, 218, 224, 252, 267, 276, 278, 319, 327, 379, 559, 563, 589, 609, 685, 702], "ζ = 1/4": [64, 70, 83, 94, 104, 111, 143, 154, 162, 220, 227, 249, 261, 270, 274, 326, 333, 371, 565, 570, 581, 620, 683, 689], "ζ = 1/3*": [75, 78, 91, 96, 109, 112, 146, 150, 158, 214, 224, 241, 262, 265, 272, 332, 339, 354, 561, 578, 593, 634, 669, 682], "ζ = 1/2": [59, 60, 88, 97, 122, 125, 141, 145, 169, 200, 218, 219, 250, 262, 287, 328, 332, 344, 553, 610, 616, 617, 652, 679]}, "(0, 0, ζ)": {"ζ = 0": [0, 0, 0, 79, 79, 122, 143, 143, 162, 218, 218, 254, 282, 282, 283, 319, 319, 406, 554, 554, 597, 597, 686, 716], "ζ = 3/8*": [18, 18, 35, 82, 82, 123, 145, 145, 162, 218, 218, 255, 279, 279, 281, 319, 319, 406, 555, 555, 597, 597, 686, 716], "ζ = 3/4*": [39, 39, 68, 89, 89, 124, 150, 150, 160, 221, 221, 256, 273, 273, 274, 320, 320, 408, 558, 558, 592, 592, 686, 715], "ζ = 9/8*": [59, 59, 94, 95, 95, 124, 156, 156, 160, 226, 226, 258, 266, 266, 266, 321, 321, 409, 564, 564, 584, 584, 685, 715], "ζ = 3/2": [67, 67, 98, 98, 105, 122, 159, 159, 161, 228, 228, 260, 261, 262, 262, 322, 322, 409, 568, 568, 578, 578, 685, 715]}}, "density_of_states": {"bin_width_cm-1": 40, "percent_of_modes": [1, 8, 14, 10, 4, 10, 14, 2, 9, 3, 0, 0, 0, 3, 9, 5, 2, 7]}, "mean_frequency_cm-1": 300, "mean_frequency_by_element_cm-1": {"Li": 327, "Nb": 271, "F": 301}, "debye_temperature_of_the_mean_frequency_K": 576, "widest_gap_cm-1": 144, "branch_groups": [{"branches": 9, "range_cm-1": [0, 172], "kinetic_energy_percent": {"F": 83, "Nb": 16}}, {"branches": 6, "range_cm-1": [200, 287], "kinetic_energy_percent": {"F": 83, "Nb": 10}}, {"branches": 3, "range_cm-1": [317, 409], "kinetic_energy_percent": {"Li": 81, "F": 18}}, {"branches": 6, "range_cm-1": [553, 716], "kinetic_energy_percent": {"F": 84, "Nb": 14}}], "zero_point_energy_meV_per_atom": 55.9, "vibrational_free_energy_meV_per_atom": {"50 K": 55, "100 K": 53, "200 K": 40, "298 K": 18, "600 K": -86, "1000 K": -280}, "vibrational_entropy_J_per_K_mol_atoms": {"50 K": 2.5, "100 K": 7.7, "200 K": 17.3, "298 K": 24.8, "600 K": 40.3, "1000 K": 52.6}, "isochoric_heat_capacity_J_per_K_mol_atoms": {"50 K": 4.8, "100 K": 10.6, "200 K": 17.1, "298 K": 20.3, "600 K": 23.5, "1000 K": 24.4}, "isochoric_specific_heat_at_298_K_J_per_g_K": 0.758, "mean_on_site_force_constant_N_per_m": {"Li": 46, "Nb": 709, "F": 151}, "rms_displacement_along_one_axis_at_298_K_Å": {"Li": 0.142, "Nb": 0.106, "F": 0.148}, "rms_displacement_along_one_axis_at_0_K_Å": {"Li": 0.091, "Nb": 0.04, "F": 0.071}, "rms_displacement_by_axis_at_298_K_Å": {"Li": {"c": 0.137, "perpendicular to c": 0.145}, "Nb": {"c": 0.1, "perpendicular to c": 0.109}, "F": {"c": 0.144, "perpendicular to c": 0.149}}}, "ground_state": {"method": "r²SCAN", "program": "our DFT code", "energy_above_hull_meV_per_atom": 0, "magnetic_order": "none"}, "repeats": [{"of": "harmonic phonons", "report": ["VASP repeated the harmonic phonons with r²SCAN, on our DFT code's structure, at all its wavevectors. The Born charges and ε∞ are our DFT code's.", "Stability of the harmonic phonons in r²SCAN: no mode is imaginary at the wavevectors that were calculated, and the interpolation finds none between them, though it can miss a weak instability to a uniform strain.", "At Γ the optical modes are at 78 (×2), 120, 143 (×2), 162, 217 (×2), 217, 282 (×2), 283, 319 (×2), 324, 554 (×2), 598 (×2), 604 and 685 cm⁻¹. That is without the field of a longitudinal wave, with which the highest is 716 cm⁻¹. No mode elsewhere is higher.", "On the zone's boundary, where a wave doubles the cell, the lowest mode at each point is 57 cm⁻¹ at q = (0, 1/2, 1), 66 cm⁻¹ at q = (1/2, 0, 1/2) and 68 cm⁻¹ at q = (0, 0, 3/2). The softest has 50% of its kinetic energy on F and 46% on Nb. F moves furthest. Here q is in the reciprocal axes of the conventional cell.", "Branches, with each element's share of their kinetic energy: 9 from 0 to 173 cm⁻¹ (83% F, 16% Nb); 6 from 197 to 287 cm⁻¹ (83% F, 10% Nb); 3 from 316 to 416 cm⁻¹ (80% Li, 18% F); 6 from 554 to 716 cm⁻¹ (84% F, 14% Nb). The widest gap between them spans 138 cm⁻¹. The lowest gap runs from 173 to 197 cm⁻¹, and the frequency of its upper edge is 1.14 times that of its lower edge.", "The mean frequency is 300 cm⁻¹. By element it is 328 for Li, 271 for Nb and 301 for F. At 298 K the root-mean-square displacement along one axis, averaged over all directions, is 0.144 Å for Li, 0.108 Å for Nb and 0.149 Å for F.", "The zero-point energy is 55.9 meV per atom, and the vibrational free energy, with it, is 18 meV per atom at 298 K, −86 at 600 K and −280 at 1000 K. At 298 K the entropy is 24.8 and the heat capacity at constant volume 20.3 J/(K·mol of atoms), which is 81% of 3R. These leave out anharmonicity and thermal expansion.", "For this check both codes moved the atoms by about 0.025 Å, and not the first run's 0.003, so our test by energy that the electrons kept their state is looser. VASP's energy at rest isn't tested, since the codes' energies can't be compared.", "VASP repeated the forces on our DFT code's structure."], "run_times": {"this_calculation": ["Our DFT code, r²SCAN single point, 42 runs: from 10 s (8 atoms, 128 k-points) to 25 s (16 atoms, 64 k-points) on 4 vCPUs (Intel Xeon), summing to 14 min.", "Our DFT code, r²SCAN single point, 48 runs (32 atoms, 32 k-points): 7 to 23 s each on 16 vCPUs, summing to 12 min.", "phonopy, phonon spectrum and thermal properties from given force constants (8 atoms): 4 s on 4 vCPUs (AMD EPYC)."]}}], "notes_on_the_results": {"notes": ["The zone's boundary is listed only where a wave doubles the cell. The softest mode there has 50% of its kinetic energy on F and 47% on Nb. F moves furthest."]}, "run_times": {"this_property": ["Our DFT code, r²SCAN single point, 43 runs: from 6 s (8 atoms, 128 k-points) to 33 s (16 atoms, 64 k-points) on 4 vCPUs, summing to 14 min.", "Our DFT code, r²SCAN single point, 48 runs (32 atoms, 32 k-points): 8 to 27 s each on 16 vCPUs, summing to 13 min.", "Our DFT code, r²SCAN DFPT permittivity and Born charges with their ground state (8 atoms, 98 k-points, further k-points of its own for the field's response): 6 s on 16 vCPUs (AMD EPYC).", "phonopy, phonon spectrum and thermal properties from given force constants (8 atoms): 4 s on 4 vCPUs (AMD EPYC).", "phonopy, phonon density of states from given force constants (8 atoms): 3 s on 4 vCPUs (AMD EPYC).", "phonopy, phonon dispersion from given force constants (8 atoms): 2 s on 4 vCPUs (AMD EPYC).", "Together these used 4.5 vCPU-hours."]}}